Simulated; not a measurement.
{"formula": "Ho5CoSb2", "space_group": "Pnma", "property": "a calculation that gave no result", "of": {"calculation": "a Mössbauer calculation", "settings": {"element": "Sb"}}, "method": {"name": "a Mössbauer calculation, for the crystal as relaxed in r²SCAN+rVV10", "program": "our DFT code"}, "notes": ["The remaining notes are on the crystal's structure and ground state.", "Ho is calculated as trivalent, with its 4f electrons held in the core, so their moment and levels are left out. Its PAW file is pslibrary's, regenerated with an added f projector that was set by agreement with VASP.", "r²SCAN+rVV10 can give a metal moments that are too large, or that the real one lacks, and can choose the wrong order."], "caution": "The crystal's structure or ground state is in some doubt; see the notes after the results.", "structure": {"cell": {"a": 12.01, "b": 8.67, "c": 7.78}, "sites": [["Ho", "4c", 0.002, 0.25, 0.0484], ["Ho", "4c", 0.1935, 0.25, 0.6244], ["Ho", "4c", 0.2965, 0.25, 0.1555], ["Ho", "8d", 0.065, 0.5358, 0.3224], ["Co", "4c", 0.01, 0.25, 0.4345], ["Sb", "8d", 0.1726, 0.0078, 0.9306]], "relaxed_in": "r²SCAN+rVV10", "starting_structure": "a calculated one from the Materials Project"}, "ground_state": {"method": "r²SCAN+rVV10", "program": "our DFT code", "energy_above_hull_meV_per_atom": 0, "magnetic_order_without_4f_moments": "ferromagnetic", "kind_of_order_is_decided_in_this_method": false}, "notes_on_the_results": {"notes": ["The electrons settled in another state when they were calculated again.", "The remaining notes are on the crystal's structure and ground state.", "The magnetic order is undecided, since the lowest states are too close to rank with confidence."]}, "run_times": {"this_calculation": ["Our DFT code, r²SCAN+rVV10 single point with electric field gradients, 2 runs (32 atoms, 120 k-points, spin-polarised): 7.2 to 8.2 min each on 16 vCPUs (AMD EPYC)."]}}